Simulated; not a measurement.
{"formula": "Y5Sc3Se8", "space_group": "R-3m", "property": "band gap", "method": {"name": "HSE06, without phonons or spin–orbit coupling", "program": "dft", "known_error": "In our tests HSE06 closed several narrow gaps, of up to 0.3 eV, and an optical one of 0.75 eV. A zero can also be false where the real crystal has a lower symmetry."}, "notes": ["The calculation keeps the crystal's symmetry, so it could miss a gap that needs orbitals or charges to order, or atoms to pair."], "structure": {"cell": {"a": 7.998, "c": 19.574}, "sites": [["Y", "3a", 0, 0, 0], ["Y", "3b", 0, 0, 0.5], ["Y", "9d", 0.5, 0, 0.5], ["Sc", "9e", 0.5, 0, 0], ["Se", "6c", 0, 0, 0.2552], ["Se", "18h", 0.1632, 0.8368, 0.5868]], "relaxed_in": "r²SCAN", "starting_structure": "a calculated one from the Alexandria database"}, "values": {"band_gap_eV": 0.0}, "ground_state": {"method": "r²SCAN", "program": "dft", "energy_above_hull_meV_per_atom": 27, "band_gap_eV": 0.0, "magnetic_order": "none"}, "run_times": {"this_property": ["HSE06 single point with band energies (16 atoms, 50 k-points, bands at 9 k-points): 86 s on 16 vCPUs (AMD EPYC)."]}}